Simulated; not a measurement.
{"formula": "C12H12N4O8P2Zn2", "space_group": "P2_1/c", "property": "spin–orbit splittings at the band edges", "method": {"name": "r²SCAN with spin–orbit coupling", "program": "dft", "known_error": "In our tests on 11 semiconductors with no atom heavier than tellurium, r²SCAN's split-off energies were typically 5% under the measured ones (in Carrier and Wei, arXiv:cond-mat/0403409), while its gaps are usually too narrow, and its spin splittings have had only one test against measurement (Sakano et al., arXiv:1205.3005)."}, "notes": ["The bands, and so the gap, were made self-consistent with spin–orbit coupling, with no atom moved.", "The crystal has an inversion, which with time reversal keeps every level twofold, so no band's spins are split.", "The remaining notes are on the crystal's structure and ground state.", "The gap in r²SCAN+rVV10 is typically 20 to 30% too narrow, by our tests."], "values": {"r²SCAN_gap_without_the_coupling_eV": 3.87, "r²SCAN_gap_with_the_coupling_eV": 3.87, "valence_top_at": "Γ", "conduction_bottom_at": "Γ", "valence_spin_splitting_meV": 0, "valence_spin_splitting_coefficient_α_eV_Å": 0, "conduction_spin_splitting_meV": 0, "conduction_spin_splitting_coefficient_α_eV_Å": 0}, "structure": {"cell": {"a": 5.233, "b": 19.994, "c": 8.338, "beta": 117.82}, "sites": [["Zn", "4e", 0.1506, 0.1899, 0.3774], ["C", "4e", 0.0019, 0.0692, 0.9744], ["C", "4e", 0.055, 0.107, 0.6474], ["C", "4e", 0.0807, 0.5438, 0.4021], ["C", "4e", 0.0809, 0.025, 0.8763], ["C", "4e", 0.3338, 0.0189, 0.6873], ["C", "4e", 0.3363, 0.0592, 0.5566], ["P", "4e", 0.482, 0.7206, 0.2966], ["O", "4e", 0.2287, 0.6991, 0.331], ["O", "4e", 0.2473, 0.2305, 0.0239], ["O", "4e", 0.401, 0.7087, 0.6975], ["O", "4e", 0.4688, 0.1704, 0.3246], ["N", "4e", 0.156, 0.05, 0.7451], ["N", "4e", 0.1601, 0.1133, 0.5319], ["H", "4e", 0.0095, 0.1228, 0.9578], ["H", "4e", 0.0921, 0.6411, 0.8373], ["H", "4e", 0.1416, 0.5782, 0.3256], ["H", "4e", 0.3237, 0.7095, 0.5645], ["H", "4e", 0.4446, 0.5271, 0.2471], ["H", "4e", 0.4552, 0.055, 0.4811]], "relaxed_in": "r²SCAN+rVV10", "starting_structure": "a measured one from the Crystallography Open Database"}, "ground_state": {"method": "r²SCAN+rVV10", "program": "dft", "energy_above_hull_meV_per_atom": 175, "magnetic_order": "none"}, "notes_on_the_results": {"notes": ["Without the coupling, neither edge is a threefold level that lies clear of the other bands, so no split-off energy is given."]}, "run_times": {"this_property": ["r²SCAN single point, 2 runs (80 atoms): 9 s (12 k-points) and 22 s (48 k-points) on 16 vCPUs (AMD EPYC).", "r²SCAN single point with band energies, 2 runs (80 atoms, 12 k-points): 28 s (bands at 38 k-points) and 30 s (bands at 44 k-points) on 16 vCPUs (AMD EPYC).", "r²SCAN+SOC single point with band energies (80 atoms, 12 k-points, with a search for the band edges over many further k-points): 58 s on 16 vCPUs (AMD EPYC).", "Together these used 39 vCPU-minutes."]}}